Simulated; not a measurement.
{"title": "On HfF₄(100), one Hf atom takes 2 CF₃COO in exchange for the surface's halide", "sort": "ligand exchange", "process": "A model of a step in thermal atomic layer etching. Materials and reagents are varied systematically, so this pair needn't be a known or workable etch.", "surface": "HfF₄(100). The reacting atom is one of the top Hf atoms, chosen for its low coordination. It starts with 6 F as neighbours, of which 1 F is terminal.", "notation": "Each energy is that of its equation's right side less the left, so it's negative where energy is released. What isn't in square brackets is a gas.", "series": [{"series": "On fluorides and fluorinated surfaces, a metal atom takes 2 CF₃COO in exchange for the surface's halide", "what_changes": "the surface", "here": "HfF₄(100)"}, {"series": "On HfF₄(100), one Hf atom takes 2 of an anionic ligand in exchange for the surface's halide", "what_changes": "the ligand", "here": "CF₃COO"}, {"series": "On HfF₄(100), one Hf atom takes one CF₃COO after another", "what_changes": "their number", "here": 2}], "method": {"slab": "The slab was cut from the crystal, at r²SCAN+rVV10's lattice, as a stoichiometric and nonpolar one whose ending the learned potential PET-MAD chose. Both its sides were relaxed in r²SCAN+rVV10 before its lowest atoms were held. For this record DFT relaxed all but the 54 held atoms of the slab's 160 (Hf₃₂F₁₂₈), in a periodic cell of 12.51 by 12.51 Å at 104° (1.52 nm²) that is 32.5 Å high.", "dft": "Plane-wave PAW DFT in our DFT code, with a cutoff of 570 eV (around which the plane waves fade out), the Γ point alone, Gaussian smearing of 0.02 eV and a dipole correction. Each gas is one molecule in a box, at the same cutoff. Structures were converged on r²SCAN+rVV10's own forces, to 0.03 eV/Å unless a doubt says otherwise, by our optimiser, in which a learned potential only chooses the next point. Each energy is then a single point with a search for lower electronic states, magnetic ones included. The values in HSE06-D3(BJ), rev-vdW-DF2, RPBE and ωB97M-V are such single points on r²SCAN+rVV10's structures, and not those methods' own minima or saddles. RPBE has no dispersion term, so can put a state that dispersion binds, as it does a large adsorbed molecule, far too high.", "search": "Each changed surface was searched with the potential PET-MAD-S 1.6, learned from r²SCAN without spin, with D3(BJ) added, in 144 to 480 relaxations from random starts, short hot dynamics, ligands placed anew and hops of anions. Only forms in which every ligand is whole and bonded to the reacting atom, and no other metal atom has moved by over 1.6 Å, were counted. Those counts include a deeper search, from new starts and with more moves of anions, for the surface with 2 CF₃COO on its Hf atom and 2 F fewer and the surface without its Hf atom and 4 F. For the surface with 1 CF₃COO on its Hf atom and 1 F fewer, DFT also relaxed a form that was found from another start, or on the matching slab of Zr. The vacancy was also searched without the limit on moves, which gained 0.1 eV at most. More starts were then made from these states' forms and their relatives' (with other ligands, or more or fewer, on this slab or a like one), and most were first relaxed and ranked with a second learned potential. Such a start led DFT to the given form of [the surface with 2 CF₃COO on its Hf atom and 2 F fewer]. This record's counts and times leave out that ranking, and the starts that weren't kept. Molecules' shapes and spins were searched with the learned potential OrbMol-v2. DFT relaxed the lowest one or few of each, and its own lowest is given. A lower form may exist.", "crystal": "The bulk crystal is HfF₄ in the space group C2/c, relaxed in r²SCAN+rVV10, with a 3×3×4 mesh of k-points."}, "known_errors": ["This sort missed our check against the temperatures at which chlorosilanes and TiCl₄ begin to etch fluoride powders, which tests only an order. Over 17 cases, the energy of an atom's whole removal from one flat face in r²SCAN+rVV10 put 28 of 38 like pairs (74%) in the measured order, where the mark was 75% and chance gives 50%. Those cases rest on seven slabs, and no other ligand or sort of surface was tested.", "A search with twice the effort and another seed led DFT to a form of one of the changed surfaces over 0.1 eV lower in 11 of 46 repeated cases (by up to 1.33 eV). Those repeats were made without any deeper search. On halides, slabs with 1.5 to 2.1 times the atoms changed 12 cases' energies by 0.076 eV on average (2.1% of their mean size), and by at most 0.22. VASP, on the same structures and where it found the same total moments, changed 26 cases' energies by 0.035 eV on average (1.3% of their mean size), and by at most 0.18. A finer k-mesh changed 24 cases' energies by 0.007 eV on average (0.2% of their mean size), and by at most 0.08.", "With two or more ligands on the atom, one search alone can miss a far lower form. ", "Molecules and crystals passed our check of the changes between like cases, against measured or tabulated enthalpies, which include the vibrations that these energies lack. r²SCAN+rVV10's mean errors, with their shares of the enthalpies' mean size, were 0.17 eV (5%) for 19 sublimations of halides, 0.10 eV (9%) for 13 gaseous dimers and adducts, 0.31 eV (33%) for 9 gas reactions that each exchange two to four F for Cl (half of it from InF₃ alone) and 0.33 eV (35%) for 4 reactions that form gaseous acetylacetonates. In the first two groups its values mostly lie above the enthalpies. On r²SCAN+rVV10's structures the four shares were 4, 8, 50 and 52% in HSE06-D3(BJ); 11, 10, 39 and 46% in rev-vdW-DF2; 43, 42, 41 and 53% in RPBE; 4, 5, 35 and 24% in ωB97M-V.", "Energies are electronic ones, extrapolated to no smearing, with no zero-point, thermal or entropy terms and no spin–orbit coupling. They hold for this slab and coverage, and the slab's size wasn't varied for this case.", "These are differences between minima. No barrier was calculated, nor any decomposition of the ligands, and each gas is the one written molecule, though some would condense or form larger ones."], "values": [{"quantity": "energy to take up the last ligand from its acid", "definition": "[the surface with 1 CF₃COO on its Hf atom and 1 F fewer] + CF₃COOH → [the surface with 2 CF₃COO on its Hf atom and 2 F fewer] + HF", "eV": {"r²SCAN+rVV10": -0.33, "HSE06-D3(BJ)": -0.23, "rev-vdW-DF2": -0.09, "RPBE": 0.68, "ωB97M-V": -0.37}, "agreement": "The 4 methods with dispersion agree on the sign, and span 0.28 eV, or 85% of r²SCAN+rVV10's value. RPBE, without dispersion, has the opposite sign to r²SCAN+rVV10."}, {"quantity": "energy for the atom to leave with its ligands", "definition": "[the surface with 2 CF₃COO on its Hf atom and 2 F fewer] → [the surface without its Hf atom and 4 F] + HfF₂(CF₃COO)₂", "eV": {"r²SCAN+rVV10": 4.83, "HSE06-D3(BJ)": 4.3, "rev-vdW-DF2": 3.56, "RPBE": 0.55, "ωB97M-V": 4.87}, "agreement": "The 4 methods with dispersion agree on the sign, and span 1.31 eV, or 27% of r²SCAN+rVV10's value. RPBE, without dispersion, has the same sign as r²SCAN+rVV10."}, {"quantity": "energy for the atom to leave as its plain halide", "definition": "[the starting surface] → [the surface without its Hf atom and 4 F] + HfF₄", "eV": {"r²SCAN+rVV10": 3.65, "HSE06-D3(BJ)": 3.23, "rev-vdW-DF2": 2.69, "RPBE": 0.81, "ωB97M-V": 3.69}, "agreement": "The 4 methods with dispersion agree on the sign, and span 1.00 eV, or 27% of r²SCAN+rVV10's value. RPBE, without dispersion, has the same sign as r²SCAN+rVV10."}, {"quantity": "energy of the whole removal from this site", "definition": "[the starting surface] + 2 CF₃COOH → [the surface without its Hf atom and 4 F] + HfF₂(CF₃COO)₂ + 2 HF", "eV": {"r²SCAN+rVV10": 4.01, "HSE06-D3(BJ)": 3.64, "rev-vdW-DF2": 3.2, "RPBE": 1.65, "ωB97M-V": 3.99}, "agreement": "The 4 methods with dispersion agree on the sign, and span 0.81 eV, or 20% of r²SCAN+rVV10's value. RPBE, without dispersion, has the same sign as r²SCAN+rVV10."}, {"quantity": "energy of the whole removal from the bulk crystal", "definition": "[one Hf atom's share of the bulk crystal] + 2 CF₃COOH → HfF₂(CF₃COO)₂ + 2 HF", "eV": {"r²SCAN+rVV10": 3.09, "HSE06-D3(BJ)": 2.79, "rev-vdW-DF2": 2.48, "RPBE": 1.33, "ωB97M-V": 3.08}, "agreement": "The 4 methods with dispersion agree on the sign, and span 0.61 eV, or 20% of r²SCAN+rVV10's value. RPBE, without dispersion, has the same sign as r²SCAN+rVV10."}], "states": {"about": "All of these are r²SCAN+rVV10's, unless a key names another method. An atom's number is its place in the cell, and a bonded neighbour is any atom within about 1.3 times the sum of the covalent radii. A slab's gap and edges are those of the whole thin slab at its k-points, surface states and underside included, so they aren't the material's own. Where a molecule has no bound empty level, its LUMO is a state of its box. The dipole is the whole cell's, and is positive where its positive end is on top. Numbers differ from state to state. Positions are those of the reacting atom, its ligands and their bonded neighbours, or of the atoms around a vacancy, with the vacuum along +z.", "each": [{"state": "the starting surface", "formula": "Hf₃₂F₁₂₈", "bonded_neighbours_Å": {"Hf30": "F148 1.87, F128 2.01, F134 2.02, F117 2.02, F139 2.04, F109 2.11"}, "bonds_that_tie_it_to_the_surface_Å": {"Hf30": [2.01, 2.02, 2.02, 2.04, 2.11]}, "bader_charges_e": {"Hf30": 2.91}, "gap_eV": {"r²SCAN+rVV10": 6.05, "HSE06-D3(BJ)": 7.61}, "band_edges_from_the_vacuum_eV": {"r²SCAN+rVV10": {"highest_filled": -10.83, "lowest_empty": -4.78}, "HSE06-D3(BJ)": {"highest_filled": -11.99, "lowest_empty": -4.38}}, "dipole_e_Å": 0.0, "positions_Å": "Hf30 4.20 6.51 17.83; F109 5.38 6.00 16.17; F117 4.10 4.52 18.15; F128 5.95 7.34 18.35; F134 3.69 8.34 17.14; F139 2.76 6.08 16.46; F148 3.32 6.80 19.46"}, {"state": "the surface with 1 CF₃COO on its Hf atom and 1 F fewer", "formula": "Hf₃₂C₂O₂F₁₃₀", "other_starts_relaxed_by_dft_lie_higher_by_eV": [0.34, 0.51, 0.54, 0.8], "bonded_neighbours_Å": {"Hf30": "F147 1.87, F117 2.08, F134 2.08, F139 2.10, F128 2.10, F109 2.11, O160 2.16"}, "bonds_that_tie_it_to_the_surface_Å": {"Hf30": [2.08, 2.08, 2.1, 2.1, 2.11]}, "ligands'_bonds_to_metal_atoms_Å": ["CF₃COO: O160–Hf30 2.16, O166–Hf21 2.11"], "rise_from_its_starting_place_Å": 0.02, "bader_charges_e": {"Hf30": 2.92, "O160": -1.26, "O166": -1.25, "sum over the ligands": -0.69}, "gap_eV": {"r²SCAN+rVV10": 5.16, "HSE06-D3(BJ)": 6.56}, "dipole_e_Å": 0.09}, {"state": "the surface with 2 CF₃COO on its Hf atom and 2 F fewer", "formula": "Hf₃₂C₄O₄F₁₃₂", "other_starts_relaxed_by_dft_lie_higher_by_eV": [0.12, 0.15, 0.2, 0.35], "bonded_neighbours_Å": {"Hf30": "F109 2.02, F134 2.03, F128 2.06, F139 2.06, F117 2.07, O172 2.07, O159 2.11"}, "bonds_that_tie_it_to_the_surface_Å": {"Hf30": [2.02, 2.03, 2.06, 2.06, 2.07]}, "ligands'_bonds_to_metal_atoms_Å": ["CF₃COO: O159–Hf30 2.11, O165–Hf21 2.17", "CF₃COO: O166–Hf24 2.21, O172–Hf30 2.07"], "rise_from_its_starting_place_Å": -0.08, "bader_charges_e": {"Hf30": 2.92, "O159": -1.26, "O165": -1.25, "O166": -1.25, "O172": -1.25, "sum over the ligands": -1.38}, "gap_eV": {"r²SCAN+rVV10": 5.21, "HSE06-D3(BJ)": 6.6}, "band_edges_from_the_vacuum_eV": {"r²SCAN+rVV10": {"highest_filled": -9.75, "lowest_empty": -4.54}, "HSE06-D3(BJ)": {"highest_filled": -10.76, "lowest_empty": -4.16}}, "dipole_e_Å": 0.25, "positions_Å": "Hf21 7.64 8.70 17.84; Hf24 2.96 2.75 17.85; Hf30 4.29 6.55 17.75; F109 5.48 6.04 16.19; F117 4.16 4.48 17.87; F128 5.64 8.10 17.77; F134 3.32 8.27 17.28; F139 2.91 6.06 16.29; O159 5.70 6.00 19.23; C160 6.93 6.11 19.49; C161 7.46 5.29 20.69; F162 8.06 6.11 21.55; F163 8.35 4.41 20.24; F164 6.48 4.65 21.31; O165 7.77 6.79 18.87; O166 1.88 4.29 19.00; C167 2.02 5.41 19.53; C168 1.17 5.69 20.80; F169 -0.09 5.34 20.58; F170 1.66 4.94 21.79; F171 1.22 6.96 21.14; O172 2.80 6.34 19.16"}, {"state": "CF₃COOH", "formula": "C₂HO₂F₃", "bonded_neighbours_Å": {"H1": "O2 0.97"}, "bader_charges_e": {"H1": 0.61, "O8": -1.18}}, {"state": "HF", "formula": "HF", "bonded_neighbours_Å": {"H1": "F2 0.92"}, "bader_charges_e": {"H1": 0.72, "F2": -0.72}}, {"state": "the surface without its Hf atom and 4 F", "formula": "Hf₃₁F₁₂₄", "other_starts_relaxed_by_dft_lie_higher_by_eV": [0.05, 0.13, 0.31], "bonded_neighbours_Å": {"F136": "Hf30 1.91", "F115": "Hf24 1.88", "Hf21": "F126 1.88, F138 1.89, F108 2.01, F109 2.11, F125 2.13, F112 2.14", "Hf24": "F115 1.88, F140 1.89, F141 2.03, F116 2.07, F121 2.11, F130 2.13", "Hf29": "F143 1.86, F129 2.03, F123 2.05, F128 2.06, F127 2.06, F137 2.08", "Hf22": "F52 2.02, F50 2.03, F112 2.04, F53 2.04, F45 2.08, F118 2.08, F111 2.09", "F126": "Hf21 1.88", "Hf25": "F139 1.88, F131 1.91, F122 2.13, F141 2.14, F117 2.15, F114 2.16, F108 2.20"}, "gap_eV": {"r²SCAN+rVV10": 5.8, "HSE06-D3(BJ)": 7.39}, "dipole_e_Å": -0.1, "positions_Å": "Hf21 -1.84 -3.47 17.81; Hf22 -2.16 -6.42 15.01; Hf24 2.93 2.53 17.92; Hf25 -0.41 0.39 17.89; Hf29 2.57 10.26 16.90; F115 2.97 4.06 19.01; F126 -1.27 -4.56 19.22; F136 2.88 6.15 16.21"}, {"state": "HfF₂(CF₃COO)₂", "formula": "HfC₄O₄F₈", "other_starts_relaxed_by_dft_lie_higher_by_eV": [0.09], "bonded_neighbours_Å": {"Hf1": "F2 1.88, F3 1.88, O4 2.13, O11 2.13, O17 2.29, O10 2.29, C12 2.54, C5 2.54"}, "bader_charges_e": {"Hf1": 2.78, "F2": -0.68, "F3": -0.68, "O4": -1.22, "O10": -1.22, "O11": -1.22, "O17": -1.22}, "homo_lumo_gap_eV": {"r²SCAN+rVV10": 5.77, "HSE06-D3(BJ)": 7.21}, "positions_Å": "Hf1 8.06 8.22 11.08; F2 6.41 8.32 11.97; F3 8.93 6.74 11.86; O4 9.25 9.76 11.95; C5 8.76 10.66 11.18; C6 9.29 12.10 11.34; F7 10.61 12.12 11.14; F8 9.04 12.52 12.58; F9 8.71 12.92 10.48; O10 7.90 10.37 10.33; O11 7.35 7.51 9.20; C12 8.47 7.72 8.63; C13 8.58 7.39 7.13; F14 9.79 7.66 6.66; F15 8.32 6.09 6.94; F16 7.69 8.11 6.45; O17 9.44 8.19 9.26"}, {"state": "HfF₄", "formula": "HfF₄", "bonded_neighbours_Å": {"Hf1": "F5 1.89, F2 1.89, F4 1.89, F3 1.89"}, "bader_charges_e": {"Hf1": 2.78, "F5": -0.69}}]}, "run_times": ["r²SCAN+rVV10 relaxation in our DFT code, with the learned potential PET-MAD choosing the steps, 19 runs (155 to 172 atoms): 59 to 333 s each on 16 vCPUs (AMD EPYC, AMD EPYC 9755, Intel Xeon).", "r²SCAN+rVV10 single point in our DFT code, with a search for lower electronic states, 19 runs (155 to 172 atoms): 144 to 677 s each on 16 vCPUs (AMD EPYC, AMD EPYC 9755, Intel Xeon).", "search for low forms with the learned potential PET-MAD and D3(BJ), 5 runs (155 to 172 atoms): 1,809 to 5,680 s each on 16 vCPUs (AMD EPYC, Intel Xeon).", "search for low forms with the learned potential PET-MAD and D3(BJ), 3 runs (155 to 160 atoms): 2,916 to 3,122 s each on 32 vCPUs (AMD EPYC).", "rev-vdW-DF2 single point in our DFT code, with a search for lower electronic states, 5 runs (155 to 172 atoms): 68 to 250 s each on 16 vCPUs (AMD EPYC, AMD EPYC 9755, Intel Xeon 6975P-C).", "RPBE single point in our DFT code, with a search for lower electronic states, 5 runs (155 to 172 atoms): 55 to 191 s each on 16 vCPUs (AMD EPYC, AMD EPYC 9755, Intel Xeon 6975P-C).", "HSE06-D3(BJ) single point in our DFT code, with a search for lower electronic states, 2 runs (155 to 160 atoms): 26 to 29 s each on one H200.", "ωB97M-V single point in our DFT code, with a search for lower electronic states, 2 runs (155 to 160 atoms): 72 to 75 s each on one H200.", "HSE06-D3(BJ) single point in our DFT code, with a search for lower electronic states, 3 runs (155 to 172 atoms): 26 to 33 s each on one H100.", "ωB97M-V single point in our DFT code, with a search for lower electronic states, 3 runs (155 to 172 atoms): 77 to 92 s each on one H100.", "search for a molecule's low forms with the learned potential OrbMol-v2, 4 runs (2 to 17 atoms): 16 to 41 s each on 8 vCPUs (AMD EPYC, Intel Xeon).", "r²SCAN+rVV10 relaxation of a molecule in our DFT code, with the learned potential OrbMol-v2 choosing the steps, 5 runs (2 to 17 atoms): 12 to 140 s each on 16 vCPUs (AMD EPYC, Intel Xeon).", "r²SCAN+rVV10 single point of a molecule in our DFT code, with a search for lower electronic states, 3 runs (2 to 8 atoms): 32 to 57 s each on 8 vCPUs (AMD EPYC).", "rev-vdW-DF2 single point of a molecule in our DFT code, with a search for lower electronic states, 3 runs (2 to 8 atoms): 18 to 27 s each on 8 vCPUs (AMD EPYC).", "RPBE single point of a molecule in our DFT code, with a search for lower electronic states, 3 runs (2 to 8 atoms): 9 to 14 s each on 8 vCPUs (AMD EPYC).", "HSE06-D3(BJ) single point of a molecule in our DFT code, with a search for lower electronic states, 2 runs (5 to 8 atoms): 11 to 15 s each on one H200.", "ωB97M-V single point of a molecule in our DFT code, with a search for lower electronic states (8 atoms): 19 s on one H200.", "HSE06-D3(BJ) single point of a molecule in our DFT code, with a search for lower electronic states (2 atoms): 19 s on 8 vCPUs (AMD EPYC).", "ωB97M-V single point of a molecule in our DFT code, with a search for lower electronic states (2 atoms): 66 s on 8 vCPUs (AMD EPYC).", "r²SCAN+rVV10 single point of a molecule in our DFT code, with a search for lower electronic states, 2 runs (17 atoms): 66 to 128 s each on 16 vCPUs (AMD EPYC, Intel Xeon).", "rev-vdW-DF2 single point of a molecule in our DFT code, with a search for lower electronic states (17 atoms): 73 s on 16 vCPUs (Intel Xeon).", "RPBE single point of a molecule in our DFT code, with a search for lower electronic states (17 atoms): 31 s on 16 vCPUs (Intel Xeon).", "HSE06-D3(BJ) single point of a molecule in our DFT code, with a search for lower electronic states (17 atoms): 116 s on 16 vCPUs (Intel Xeon).", "ωB97M-V single point of a molecule in our DFT code, with a search for lower electronic states (17 atoms): 514 s on 16 vCPUs (Intel Xeon).", "ωB97M-V single point of a molecule in our DFT code, with a search for lower electronic states (5 atoms): 17 s on one H100.", "r²SCAN+rVV10 single point of the bulk crystal in our DFT code, with a search for lower electronic states (30 atoms): 32 s on 16 vCPUs (AMD EPYC).", "rev-vdW-DF2 single point of the bulk crystal in our DFT code, with a search for lower electronic states (30 atoms): 13 s on 16 vCPUs (AMD EPYC).", "RPBE single point of the bulk crystal in our DFT code, with a search for lower electronic states (30 atoms): 12 s on 16 vCPUs (AMD EPYC).", "HSE06-D3(BJ) single point of the bulk crystal in our DFT code, with a search for lower electronic states (30 atoms): 26 s on one H200.", "ωB97M-V single point of the bulk crystal in our DFT code, with a search for lower electronic states (30 atoms): 43 s on one H200."]}